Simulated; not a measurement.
{"fragment": "N", "formula": "N", "covered_by": "CH3C*, 5 in the cell, or 5.0 a nm²", "face": "Rh(111)", "about": "Part of a network of reactions for the thermal atomic layer deposition of Rh on itself. The slab was cut from the crystal at rev-vdW-DF2's lattice (a = 3.811 Å), and is 6.6 Å thick, with its lowest 50% of atoms held. In rev-vdW-DF2's tests of this slab with Cl, CO and an adatom, a finer k-mesh than the energies' moved an energy of adsorption by up to 0.01 eV (0.6%), a wider cell (where the site was the same) by 0.04 eV (2.1%), and more held layers by 0.06 eV (3.0%), where the percentages are of those energies' mean size. The clean slab has no moment in rev-vdW-DF2, but r²SCAN+rVV10 has a magnetic state that is 3 meV an atom lower, which isn't used.", "method": "Plane-wave PAW DFT in our DFT code. rev-vdW-DF2 made the structures and vibrations, from starts that learned potentials proposed, and r²SCAN+rVV10, optB88-vdW and RPBE are single points on those structures. optB88-vdW is close kin to rev-vdW-DF2, so their agreement shows little. RPBE has no dispersion, so it binds large fragments too weakly, to the slab and to each other. A star marks what is adsorbed. Energies are electronic, with no zero-point energy unless they say so. PET-MAD ran with D3 dispersion. The slab is Rh64, with its lowest 32 atoms held, in a cell of 1.01 nm² by 22.5 Å, with a dipole correction. Its k-mesh is 2×2 shifted for structures and 3×3 shifted for energies, which are extrapolated from a Gaussian smearing of 0.2 eV. Each energy had a search for lower electronic states. rev-vdW-DF2's also tested for a magnet, and the other methods have spin only where it found one. In a bond or a structure the slab's atoms are marked (s) and the layer's (l), and z is from the slab's highest atom under the layer alone. Atoms count as bonded within 1.22 times the sum of their covalent radii plus 0.1 Å, and hollows of different stacking aren't told apart. Wavenumbers are with the slab held still, so by the reduced mass the stretch of a bond to one of its atoms is too low, by up to about half where that atom is much the lighter. The layer is held still too, so the stretch of a heavy atom's bond to one of its light atoms can be several times too low. The layer's copies are spectators, and whatever the equation names is added to them. Every structure has that same count, which stay whole on the slab but are arranged anew, and its energy is taken against the layer alone, as its own search arranged it, which needn't be the lowest way. What is added can squeeze the spectators into the rest of a small cell, which can cost more than on a wide face at this coverage. Only a metal atom that is added, bare or in a complex, may bond to spectators, and not if one of its ligands is their like. Any other bond to one counts as another species, and so as another step. Whether such a layer would form, or last at a process's temperature, isn't tested here.", "the_layer_alone_in_rev-vdW-DF2": {"copies_by_their_bonds": {"C to 3 Rh": 5}}, "known_errors": ["Against 9 binding energies of H, O and small molecules on Ru, Rh and Ir, derived from measurements, the mean absolute error was 0.33 eV (29% of the mean size) in rev-vdW-DF2, 0.49 (43%) in r²SCAN+rVV10, 0.33 (29%) in optB88-vdW and 0.29 (25%) in RPBE. In rev-vdW-DF2, all of them were too strong. RPBE's error is mostly that of NH₃ and two alkanes, which it binds too weakly or not at all. In rev-vdW-DF2, 7 differences between them of over 0.2 eV (0.61 on average) were 25% off, and 100% had the right sign. So rev-vdW-DF2 missed our pass mark (0.2 eV and 25%, with differences under 50% off and 85% right in sign). Trends between faces are barely tested. No measured case had a halogen, a precursor or a large ligand, or was on Mo or a compound.", "That check is of clean faces. Among spectators only two values were checked, water's binding among O on Ru and CO's barrier to burning among O on Rh (with 0.44 of a layer, against the measured 0.5), and the mean absolute error was 0.18 eV (20% of the mean size) in rev-vdW-DF2, 0.33 (37%) in r²SCAN+rVV10, 0.18 (21%) in optB88-vdW and 0.27 (30%) in RPBE. These are too few for a pass.", "A lower arrangement may exist. A fragment that is no step's reactant has seldom had such a start.", "Of 161 random states and tops on covered faces, a search twice as long from another seed found one lower by over 0.1 eV for 29 (18%), by 1.12 eV at most, and only a higher one for 25. It found one for 1 of the 2 that had none.", "In 14 random cases with no spin in the narrower cells, VASP's r²SCAN+rVV10 gave the saddles' heights over their two ends within 0.008 eV of this program's on average (1.0% of their mean size), and 0.04 eV at worst."], "search": "The learned potential PET-MAD relaxed 56 starts, and then 32 changes to the lowest. Some were set aside, as it bonded to a spectator (1 start). Another learned potential relaxed the lowest again. DFT relaxed 4 of the proposed structures.", "reaction": "NH3(g) → N* + 1.5 H2(g)", "its_energy_eV": {"covered": {"rev-vdW-DF2": 0.54, "r²SCAN+rVV10": 0.56, "optB88-vdW": 0.54, "RPBE": 1.02, "range": "0.48 eV, 72% of their mean size (0.02 eV without RPBE)", "signs": "agree"}, "clean": {"rev-vdW-DF2": 0.35, "r²SCAN+rVV10": 0.34, "optB88-vdW": 0.36, "RPBE": 0.77}}, "rise_from_the_clean_face_eV": {"rev-vdW-DF2": 0.19, "r²SCAN+rVV10": 0.21, "optB88-vdW": 0.17, "RPBE": 0.26, "range": "0.09 eV, 43% of their mean size (0.04 eV without RPBE)", "signs": "agree"}, "in_rev-vdW-DF2": {"bonded": "N to 3 Rh", "bonded_on_the_clean_face": "N to 3 Rh", "bonds_to_the_slab_Å": {"N1–Rh(s)": [1.89, 1.9, 1.91]}, "bader_charge_e": -0.7, "work_function_eV": {"the_layer_alone": 3.92, "with_it": 3.96}, "wavenumbers_cm-1": "460 465 532", "to_the_nearest_spectators_Å": ["N1–H(l) 3.48", "N1–H(l) 4.09", "N1–C(l) 4.13"], "structure_Å": "N1 0.00 0.00 0.93; Rh(s) -1.35 -0.85 -0.10; Rh(s) 1.38 -0.77 -0.11; Rh(s) 0.03 1.60 -0.10; H(l) -2.82 0.28 2.95; H(l) 3.15 -1.56 3.02; C(l) 1.29 -3.91 1.22"}, "run_times": ["a search for a fragment's layers with the learned potential PET-MAD (124 atoms): 2,012 s on 16 vCPUs (AMD EPYC).", "anneals by molecular dynamics, and relaxations with a learned potential, and not DFT (89 atoms): 124 s on one shared H100.", "relaxations with a learned potential, and not DFT, 2 runs (89 to 90 atoms): 1 s each on one shared H100.", "rev-vdW-DF2 relaxation of a slab in our DFT code, 9 runs (89 to 90 atoms): 38 to 130 s each on 16 vCPUs (AMD EPYC, Intel Xeon).", "rev-vdW-DF2 single point on a slab in our DFT code, with a search for lower electronic states, 3 runs (89 to 90 atoms): 80 to 286 s each on 16 vCPUs (AMD EPYC, Intel Xeon).", "a search for a fragment's poses with the learned potential PET-MAD (65 atoms): 45 s on 16 vCPUs (AMD EPYC).", "a search for a fragment's poses among spectators with the learned potential PET-MAD (90 atoms): 172 s on 16 vCPUs (AMD EPYC).", "r²SCAN+rVV10 single point on a slab in our DFT code, with a search for lower electronic states, 2 runs (89 to 90 atoms): 135 to 199 s each on 16 vCPUs (AMD EPYC).", "optB88-vdW single point on a slab in our DFT code, with a search for lower electronic states, 2 runs (89 to 90 atoms): 45 to 186 s each on 16 vCPUs (AMD EPYC, Intel Xeon).", "RPBE single point on a slab in our DFT code, with a search for lower electronic states, 2 runs (89 to 90 atoms): 33 to 48 s each on 16 vCPUs (AMD EPYC).", "rev-vdW-DF2 force constants of an adsorbate by finite differences in our DFT code (90 atoms): 334 s on 16 vCPUs (Intel Xeon)."]}